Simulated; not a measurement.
{"formula": "MnAl2I6Br2", "space_group": "C2/m", "property": "magnetic ground state among collinear orders", "method": {"name": "r²SCAN+U+rVV10 (U = 1.7 eV on Mn)", "program": "dft", "known_error": "On oxides and halides with a U in our tests, it told rightly whether a magnet has a net moment or is an antiferromagnet in 158 of 184, missed measured ordered moments by 0.3 μB on average, and gave an order to 10 of 11 that really have none. Its competing phases and elements may have used any of our builds. Put on one zero, their energies agreed within 0.13 meV per atom in nine of ten, but about one magnetic run in fifty ended in another state."}, "notes": ["The moments are spins alone, and a site's is that within a sphere whose radius is about 0.4 of its atom's shortest bond.", "The values with spin–orbit coupling rest on a further run, with no atom moved and the spins started along c. All the others leave it out.", "In our tests on five chlorides and bromides, the gap in r²SCAN with a U was up to 1.5 eV too narrow."], "caution": "Some of these results are doubtful; see the notes after them.", "values": {"magnetic_order": "antiferromagnetic", "kind_of_order_is_decided_in_this_method": false, "net_moment_μB_per_formula_unit": 0.0, "site_moments_μB": {"Mn": [4.59, -4.59]}, "with_spin_orbit": {"sizes_of_spin_moments_μB": {"Mn": 4.59}}, "without_it_on_the_same_k_points": {"sizes_of_spin_moments_μB": {"Mn": 4.59}}, "list_of_orders": [{"order": "the ground state's order (spins opposed in all of the Mn–Mn pairs at 6.49 Å and all at 8.17 Å)", "energy_meV_per_magnetic_atom": -0.5}, {"order": "spins opposed in all of the Mn–Mn pairs at 6.49 Å and half at 8.17 Å", "energy_meV_per_magnetic_atom": -0.3}, {"order": "spins opposed in none of the Mn–Mn pairs at 6.49 Å and all at 8.17 Å", "energy_meV_per_magnetic_atom": -0.3}, {"order": "spins opposed in all of the Mn–Mn pairs at 6.49 Å and none at 8.17 Å", "energy_meV_per_magnetic_atom": -0.2}, {"order": "parallel spins", "energy_meV_per_magnetic_atom": 0}]}, "structure": {"cell": {"a": 13.042, "b": 9.85, "c": 6.494, "beta": 95.32}, "sites": [["Mn", "2a", 0, 0, 0], ["Al", "4i", 0.1964, 0, 0.6319], ["I", "4i", 0.3844, 0, 0.7459], ["I", "8j", 0.1018, 0.2043, 0.7707], ["Br", "4i", 0.1789, 0, 0.2705]], "relaxed_in": "r²SCAN+U+rVV10 (U = 1.7 eV on Mn)", "starting_structure": "a calculated one from the Open Quantum Materials Database"}, "ground_state": {"method": "r²SCAN+U+rVV10", "program": "dft", "energy_above_hull_meV_per_atom": 4}, "notes_on_the_results": {"notes": ["By their coarse meshes of k-points, the list's energies can be several meV off.", "The lowest orders that were compared lie within 1 meV per magnetic atom of each other, so in this method the crystal would order only below about 10 K, if at all, unless other pairs of spins couple more strongly.", "The magnetic order is undecided, since the lowest states are too close to rank with confidence. One of them has a net moment of 5.0 μB per formula unit, and the values are for another. Spins are opposed in all of the Mn–Mn pairs at 6.49 Å and in all at 8.17 Å. With its spins parallel, the net moment is 5.00 μB per formula unit, which counts the spin outside the spheres too.", "This is the lowest state found from ten collinear starts. The list's distances and energies, per Mn, are from rougher runs with fewer k-points, on the structure relaxed from parallel spins. With the full k-points, and relaxed only where that promised a gain, this state lies 0.4 meV per Mn below parallel spins. Relaxing this order promised next to no gain, so its structure is the one to which the parallel start relaxed. The gap depends on the order: in r²SCAN+U+rVV10 and on the same k-points, another state, with a net moment of 5.0 μB per formula unit, has a gap that is 0.11 eV narrower. The list leaves out further states, from −0.1 up."]}}